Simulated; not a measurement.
{"material": "amorphous SiO₂/largely crystalline HfO₂ with an oxide layer of 75% Mg and 25% La", "family": "dipole layers between amorphous silica and largely crystalline hafnia", "design": {"dopant": "La", "codopant": "Mg", "share": 75}, "added_cations_1e14_per_cm2": {"La": 1.81, "Mg": 5.44}, "method": "Learned potentials made this structure. NEP89 quenched the two films, and PET-MAD relaxed them, and then, with every mass set to 25 u, melted the middle of the stack at 5000 K, held it at 3200 K for 4.5 ps, cooled it to 1400 K in 9 ps and then to 100 K, and relaxed it. r²SCAN at 500 eV (PAW, Γ point, dipole correction) then relaxed it for up to 12 steps, towards 0.12 eV/Å. Atoms tagged 0 stayed where the potentials put them, and those tagged 2 moved as one body. The undoped stacks' and crystalline oxides' values were calculated beforehand in the DFT code, with the same PAW files. A threshold shift is the vacuum step of a blank, which is the same stack with a layer of HfO₂, less this stack's.", "check_against_measurements": "This method missed its check: for six elements, differences between mean shifts were 0.32 V off, where 0.25 was allowed and predicting no change gives 0.44. That supports a large change's direction, and not its size. The other quantities are unchecked.", "limits": "There is no silicon channel, gate metal or fixed charge, and the layer was put at the interface by hand. The potentials have no explicit long-range electrostatics. PET-MAD's energies favour large dipoles more than r²SCAN's do, so it probably exaggerates differences between layers. The slab's free faces can set its gap. The melt's height is fixed by an assumed volume for each oxide, which the added thickness mostly repeats.", "note": "This is one small glass. Its step scatters from glass to glass by 0.6 to 1.2 V, depending on the layer, so only the mean of many is a prediction. A state's shares are as the DFT code divides it among the atoms, and another division would give other shares.", "zero_of_the_shifts": "The blank only adds HfO₂ to HfO₂, which should shift nothing, yet its vacuum step lies 0.26 ± 0.05 V from that of the stack with no layer, for an unknown cause. So the zero of these shifts is unsure by about that much, and those from the blank were mostly more negative than the measured ones.", "threshold_shift_of_all_cells_V": {"mean": -0.414, "standard_error": 0.083, "cells": 127, "mean_from_the_stack_with_no_layer": -0.152}, "r2SCAN": {"vacuum_step_hafnia_less_silica_eV": -0.798, "slab_gap_eV": 3.655, "highest_filled_state_shares": {"O": 0.95, "Si": 0.0, "Hf": 0.04, "Mg": 0.0, "La": 0.0}, "lowest_empty_state_shares": {"O": 0.43, "Si": 0.01, "Hf": 0.53, "Mg": 0.01, "La": 0.02}, "threshold_shift_V": -0.118, "largest_force_left_eV_per_angstrom": 0.065, "dopants": {"La": {"effective_coordination_number": 4.6, "oxygen_bond_angstrom": 2.417, "share_of_its_oxygens_on_Si": 0.4, "share_of_its_oxygens_on_Hf": 0.9}, "Mg": {"effective_coordination_number": 4.22, "oxygen_bond_angstrom": 2.046, "share_of_its_oxygens_on_Si": 0.55, "share_of_its_oxygens_on_Hf": 0.55}}, "Si_O_Si_bridges": 39, "oxygens_on_one_Si": 18, "O_O_bonds": 0}, "structure_from_the_learned_potentials": {"cell_angstrom": [10.5, 10.5, 29.0], "elements": "O O O O O O O O O O Si O O Si O Si O Si Si Si O O Si O Si Si O O O O O O O O O Si Si Si Si O O O O Si Si Si Si O O O O O O Si O Si Si Si O Si Si O O O Si O O O O O O O O O Hf O O Hf O O O O Hf Hf O Hf Hf O O O O O O O Hf Hf Hf O O O Hf O O O O Hf O O O O O Hf Hf O O O O Hf O O O Hf Hf O O Hf Hf O O O Hf O Hf O O Hf Hf O Hf O Hf O O O Mg Mg O O Mg O O O La O O Mg Mg O O La Mg", "tags": "11111101011001100110110011000111111010000000110010101101010001010100000021221212222211112112111112211221111222121222221121212211222221111121221111111111111111111", "positions_angstrom": [[3.108, 7.25, 13.185], [5.764, 7.228, 13.405], [9.78, 8.061, 13.224], [1.565, 0.362, 9.875], [0.48, 1.828, 11.515], [5.183, 2.416, 12.915], [4.453, 9.65, 7.018], [1.426, 9.358, 12.666], [8.537, 1.467, 6.569], [9.772, 3.726, 10.506], [4.388, 6.466, 13.782], [7.376, 3.233, 5.256], [0.946, 4.693, 7.258], [2.66, 8.799, 13.567], [5.709, 0.465, 10.957], [6.876, 3.673, 9.18], [5.668, 2.308, 6.781], [6.326, 8.254, 12.218], [1.702, 1.906, 10.404], [7.638, 4.477, 6.297], [7.471, 4.764, 10.228], [7.02, 2.125, 9.6], [7.037, 1.801, 6.041], [3.736, 7.984, 9.077], [9.795, 2.874, 11.876], [0.022, 10.284, 9.756], [4.227, 7.091, 6.67], [0.634, 2.072, 6.85], [2.06, 8.692, 7.151], [8.425, 5.879, 13.881], [4.469, 4.879, 13.287], [4.161, 5.748, 10.635], [9.74, 0.075, 13.871], [9.834, 9.952, 11.211], [1.201, 3.088, 16.068], [10.15, 5.696, 7.282], [9.098, 7.962, 18.208], [1.544, 3.213, 7.587], [5.978, 0.838, 9.428], [6.539, 0.26, 5.664], [0.088, 8.867, 8.984], [5.784, 6.479, 8.647], [7.687, 3.846, 7.795], [4.573, 2.698, 7.907], [8.883, 6.839, 12.644], [4.768, 6.987, 9.861], [0.469, 8.68, 7.402], [9.09, 5.178, 6.156], [5.418, 8.077, 10.909], [5.279, 3.87, 8.822], [7.711, 7.548, 11.814], [10.352, 9.984, 6.626], [3.05, 2.287, 11.201], [10.307, 9.516, 12.722], [9.738, 0.863, 8.756], [5.022, 3.514, 14.105], [5.798, 6.813, 7.039], [9.08, 5.148, 10.198], [4.536, 1.378, 8.863], [9.944, 0.983, 7.156], [3.575, 8.362, 7.488], [9.606, 6.024, 11.446], [6.461, 5.6, 6.21], [2.152, 8.623, 15.127], [6.073, 9.755, 6.881], [3.918, 9.798, 13.38], [9.519, 5.755, 8.775], [6.605, 8.215, 6.729], [3.15, 3.108, 7.246], [6.627, 10.364, 8.297], [1.504, 2.949, 9.175], [10.481, 7.232, 6.884], [4.663, 1.324, 21.926], [9.271, 8.334, 16.614], [1.161, 8.045, 23.316], [1.158, 9.299, 21.733], [8.388, 9.239, 18.859], [6.41, 5.46, 22.216], [10.258, 0.261, 20.027], [1.163, 6.573, 21.928], [6.409, 4.086, 23.686], [8.157, 9.301, 21.733], [9.91, 5.462, 22.216], [4.663, 2.793, 23.318], [4.484, 6.56, 15.409], [2.056, 10.431, 16.24], [8.58, 10.175, 15.741], [2.705, 1.228, 17.613], [8.16, 6.576, 21.926], [1.419, 3.568, 18.601], [4.673, 7.447, 18.265], [1.164, 4.048, 21.736], [6.439, 5.349, 20.038], [6.479, 0.522, 20.004], [0.381, 1.958, 14.614], [1.061, 5.629, 18.817], [1.159, 9.403, 19.648], [2.912, 1.646, 23.743], [2.91, 4.087, 23.694], [9.072, 2.741, 15.547], [8.301, 0.643, 19.351], [9.906, 1.647, 23.743], [2.913, 6.897, 23.744], [2.738, 5.762, 20.07], [4.186, 9.654, 16.361], [3.174, 3.078, 17.075], [7.017, 8.861, 15.628], [6.41, 9.337, 23.691], [8.161, 1.329, 21.917], [4.661, 6.576, 21.924], [2.747, 0.002, 20.1], [9.908, 0.211, 22.217], [10.05, 3.153, 17.33], [6.409, 6.895, 23.743], [9.911, 6.897, 23.742], [4.667, 9.3, 21.731], [4.658, 4.048, 21.735], [2.91, 0.211, 22.216], [4.272, 4.421, 18.048], [2.065, 0.984, 14.55], [1.16, 1.324, 21.933], [4.596, 5.782, 19.34], [4.662, 8.045, 23.316], [9.968, 5.285, 20.138], [2.911, 9.338, 23.685], [8.161, 2.795, 23.312], [3.357, 7.673, 16.74], [2.107, 9.058, 17.882], [8.161, 4.053, 21.73], [6.415, 1.644, 23.74], [8.16, 8.046, 23.317], [9.909, 4.089, 23.687], [6.413, 0.208, 22.215], [6.49, 3.797, 14.817], [3.942, 3.218, 15.238], [6.822, 2.369, 16.417], [8.23, 4.819, 19.26], [7.66, 3.773, 17.634], [1.161, 2.797, 23.32], [2.11, 6.259, 17.288], [2.912, 5.459, 22.22], [9.906, 9.338, 23.688], [5.165, 1.955, 17.335], [9.375, 2.604, 19.236], [4.091, 4.017, 11.347], [6.911, 1.075, 12.564], [8.318, 2.448, 12.394], [8.077, 6.67, 18.261], [4.112, 0.836, 12.102], [0.043, 7.683, 18.989], [9.95, 5.042, 17.591], [6.588, 9.647, 12.962], [7.275, 6.736, 15.875], [0.049, 0.534, 16.314], [10.373, 3.494, 13.285], [0.684, 2.687, 20.24], [8.407, 3.85, 13.987], [6.988, 0.898, 14.954], [8.001, 0.901, 17.353], [4.596, 10.468, 18.648], [5.525, 9.858, 14.748]]}, "structure_after_r2SCAN": {"cell_angstrom": [10.5, 10.5, 29.0], "elements": "O O O O O O O O O O Si O O Si O Si O Si Si Si O O Si O Si Si O O O O O O O O O Si Si Si Si O O O O Si Si Si Si O O O O O O Si O Si Si Si O Si Si O O O Si O O O O O O O O O Hf O O Hf O O O O Hf Hf O Hf Hf O O O O O O O Hf Hf Hf O O O Hf O O O O Hf O O O O O Hf Hf O O O O Hf O O O Hf Hf O O Hf Hf O O O Hf O Hf O O Hf Hf O Hf O Hf O O O Mg Mg O O Mg O O O La O O Mg Mg O O La Mg", "tags": "11111101011001100110110011000111111010000000110010101101010001010100000021221212222211112112111112211221111222121222221121212211222221111121221111111111111111111", "positions_angstrom": [[3.193, 7.266, 13.03], [5.867, 7.215, 13.295], [9.875, 8.046, 13.129], [1.585, 0.363, 9.832], [0.528, 1.826, 11.507], [5.249, 2.454, 12.787], [4.453, 9.65, 7.018], [1.5, 9.362, 12.528], [8.537, 1.467, 6.569], [9.757, 3.665, 10.387], [4.466, 6.486, 13.644], [7.376, 3.233, 5.256], [0.946, 4.693, 7.258], [2.746, 8.809, 13.417], [5.727, 0.446, 10.946], [6.876, 3.673, 9.18], [5.668, 2.308, 6.781], [6.439, 8.244, 12.121], [1.733, 1.894, 10.379], [7.638, 4.477, 6.297], [7.476, 4.758, 10.231], [7.014, 2.126, 9.59], [7.037, 1.801, 6.041], [3.736, 7.984, 9.077], [9.82, 2.874, 11.787], [0.039, 10.29, 9.732], [4.227, 7.091, 6.67], [0.634, 2.072, 6.85], [2.06, 8.692, 7.151], [8.476, 5.913, 13.812], [4.534, 4.902, 13.162], [4.157, 5.766, 10.612], [9.828, 0.066, 13.784], [9.846, 9.977, 11.174], [1.298, 3.154, 15.856], [10.15, 5.696, 7.282], [9.27, 8.022, 17.99], [1.544, 3.213, 7.587], [5.978, 0.838, 9.428], [6.539, 0.26, 5.664], [0.088, 8.867, 8.984], [5.784, 6.479, 8.647], [7.687, 3.846, 7.795], [4.573, 2.698, 7.907], [8.965, 6.834, 12.565], [4.777, 6.997, 9.849], [0.469, 8.68, 7.402], [9.09, 5.178, 6.156], [5.488, 8.085, 10.844], [5.279, 3.87, 8.822], [7.813, 7.524, 11.687], [10.352, 9.984, 6.626], [3.079, 2.298, 11.156], [10.383, 9.508, 12.644], [9.738, 0.863, 8.756], [5.094, 3.55, 13.969], [5.798, 6.813, 7.039], [9.09, 5.114, 10.174], [4.536, 1.378, 8.863], [9.944, 0.983, 7.156], [3.575, 8.362, 7.488], [9.684, 5.942, 11.423], [6.461, 5.6, 6.21], [2.242, 8.657, 14.974], [6.073, 9.755, 6.881], [4.017, 9.791, 13.257], [9.519, 5.755, 8.775], [6.605, 8.215, 6.729], [3.15, 3.108, 7.246], [6.627, 10.364, 8.297], [1.504, 2.949, 9.175], [10.481, 7.232, 6.884], [4.785, 1.404, 21.696], [9.435, 8.385, 16.402], [1.283, 8.126, 23.085], [1.28, 9.38, 21.502], [8.631, 9.347, 18.631], [6.532, 5.541, 21.985], [10.41, 0.415, 19.807], [1.285, 6.654, 21.697], [6.531, 4.166, 23.455], [8.279, 9.382, 21.502], [10.032, 5.543, 21.985], [4.785, 2.874, 23.087], [4.546, 6.583, 15.267], [2.166, 10.5, 16.044], [8.672, 10.222, 15.617], [2.808, 1.291, 17.412], [8.282, 6.657, 21.695], [1.536, 3.617, 18.396], [4.779, 7.504, 18.074], [1.286, 4.128, 21.505], [6.568, 5.421, 19.822], [6.604, 0.556, 19.795], [0.472, 2.013, 14.426], [1.177, 5.693, 18.613], [1.257, 9.505, 19.43], [3.034, 1.726, 23.513], [3.032, 4.167, 23.463], [9.159, 2.762, 15.37], [8.426, 0.732, 19.167], [10.028, 1.728, 23.512], [3.034, 6.978, 23.513], [2.85, 5.82, 19.856], [4.287, 9.705, 16.184], [3.249, 3.152, 16.921], [7.104, 8.9, 15.57], [6.532, 9.418, 23.46], [8.283, 1.409, 21.686], [4.783, 6.656, 21.694], [2.85, 0.079, 19.884], [10.03, 0.292, 21.986], [10.148, 3.209, 17.119], [6.531, 6.975, 23.512], [10.032, 6.977, 23.511], [4.789, 9.381, 21.5], [4.78, 4.129, 21.504], [3.032, 0.292, 21.985], [4.384, 4.52, 17.834], [2.149, 1.025, 14.334], [1.282, 1.404, 21.702], [4.716, 5.846, 19.156], [4.784, 8.126, 23.085], [10.089, 5.364, 19.925], [3.033, 9.419, 23.454], [8.283, 2.876, 23.081], [3.429, 7.722, 16.577], [2.221, 9.125, 17.688], [8.283, 4.134, 21.499], [6.537, 1.725, 23.51], [8.282, 8.126, 23.086], [10.031, 4.169, 23.456], [6.535, 0.289, 21.984], [6.554, 3.845, 14.672], [4.012, 3.238, 15.088], [6.904, 2.436, 16.264], [8.356, 4.86, 19.072], [7.741, 3.891, 17.402], [1.283, 2.877, 23.089], [2.175, 6.31, 17.058], [3.034, 5.539, 21.99], [10.028, 9.419, 23.457], [5.271, 2.022, 17.212], [9.441, 2.726, 19.047], [4.122, 4.014, 11.263], [6.973, 1.067, 12.532], [8.367, 2.435, 12.327], [8.228, 6.756, 18.095], [4.14, 0.875, 12.064], [0.201, 7.731, 18.783], [10.064, 5.09, 17.395], [6.734, 9.614, 12.884], [7.317, 6.75, 15.78], [0.173, 0.625, 16.17], [10.405, 3.585, 13.141], [0.788, 2.745, 20.019], [8.471, 3.898, 13.862], [7.062, 0.936, 14.8], [8.11, 1.0, 17.188], [4.707, 10.506, 18.451], [5.626, 9.861, 14.636]]}, "run_times": ["melt and quench of 2 cells with the learned potential PET-MAD, 64 runs (161 atoms): 1,964 to 5,217 s each on 4 vCPUs (AMD EPYC, Intel Xeon).", "r²SCAN relaxation, 127 runs (161 atoms): 102 to 968 s each on 16 vCPUs (AMD EPYC, Intel Xeon).", "HSE06 single point, 4 runs (161 atoms): 380 to 702 s each on 16 vCPUs (AMD EPYC, Intel Xeon)."]}